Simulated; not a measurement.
{"formula": "Na2Ag2UTe4", "space_group": "C2/m", "property": "magnetic ground state among collinear orders", "method": {"name": "r²SCAN+rVV10", "program": "dft", "known_error": "On compounds of Ce, Yb and the actinides in our tests, it told rightly whether a magnet has a net moment or is an antiferromagnet in 29 of 41, and gave moments to 30 of 43 that have no magnetic order. Its competing phases and elements may have used any of our builds. Put on one zero, their energies agreed within 0.13 meV per atom in nine of ten, but about one magnetic run in fifty ended in another state."}, "notes": ["The moments are spins alone, and a site's is that within a sphere whose radius is about 0.4 of its atom's shortest bond.", "A label such as Te1 counts that element's sites, in the structure's order.", "The values with spin–orbit coupling rest on a further run, with no atom moved and the spins started along c. All the others leave it out. A small change in an actinide's spin doesn't show that the coupling matters little.", "A partly filled 5f shell has several states in r²SCAN, and a calculation can end in one that is up to 0.1 eV per atom above the lowest, with another gap and another ranking of the magnetic orders. In our tests, r²SCAN's volumes for metals with moments on uranium ran from 4% too small to 7% too large.", "The moments on uranium are the spins alone, without the orbital moment, which opposes the spin and is usually as large or larger. The real moments on uranium, and their order, may be quite different, and in many such metals they vanish.", "DFT can miss strong correlation in the 5f bands of uranium, so the real states at the Fermi level may be quite different.", "r²SCAN+rVV10 can give a metal moments that are too large, or that the real one lacks, and can choose the wrong order."], "caution": "Some of these results are doubtful; see the notes after them.", "values": {"magnetic_order": "antiferromagnetic", "kind_of_order_is_decided_in_this_method": true, "net_moment_μB_per_formula_unit": 0.0, "site_moments_μB": {"U": [2.25, -2.25], "Te1": [0.05, -0.05], "Te2": [0.06, -0.06]}, "with_spin_orbit": {"sizes_of_spin_moments_μB": {"U": 2.09}}, "without_it_on_the_same_k_points": {"sizes_of_spin_moments_μB": {"U": 2.26}}, "list_of_orders": [{"order": "the ground state's order (spins opposed in none of the U–U pairs at 4.41 Å, all at 8.14 Å and all at 8.20 Å)", "energy_meV_per_magnetic_atom": -20}, {"order": "spins opposed in none of the U–U pairs at 4.41 Å, none at 8.14 Å and all at 8.20 Å", "energy_meV_per_magnetic_atom": -19.6}, {"order": "spins opposed in all of the U–U pairs at 4.41 Å, all at 8.14 Å and half at 8.20 Å", "energy_meV_per_magnetic_atom": -6.6}, {"order": "spins opposed in all of the U–U pairs at 4.41 Å, none at 8.14 Å and half at 8.20 Å", "energy_meV_per_magnetic_atom": -5.6}, {"order": "parallel spins", "energy_meV_per_magnetic_atom": 0}]}, "structure": {"cell": {"a": 15.808, "b": 4.402, "c": 8.14, "beta": 115.1}, "sites": [["Na", "4i", 0.1309, 0, 0.5724], ["Ag", "4i", 0.3123, 0, 0.0035], ["U", "2a", 0, 0, 0], ["Te", "4i", 0.2121, 0, 0.2338], ["Te", "4i", 0.5026, 0, 0.7377]], "relaxed_in": "r²SCAN+rVV10", "starting_structure": "a calculated one from the Alexandria database"}, "ground_state": {"method": "r²SCAN+rVV10", "program": "dft", "energy_above_hull_meV_per_atom": 0}, "notes_on_the_results": {"notes": ["By their coarse meshes of k-points, the list's energies can be several meV off.", "Spins are parallel out to 4.40 Å, and opposed in all of the U–U pairs at 8.14 Å and in all at 8.20 Å.", "This is the lowest state found from seven collinear starts. The list's distances and energies, per U, are from rougher runs with fewer k-points, on the structure relaxed from parallel spins. With the two compared states relaxed and with the full k-points, this state lies 9.1 meV per U below parallel spins. The list leaves out further states, from +9.8 up."]}}